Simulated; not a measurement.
{"formula": "Au5Zn5Ga2", "space_group": "P-1", "property": "Bader charges", "method": {"name": "r²SCAN, with Bader's analysis of the density", "program": "our DFT code", "known_error": "In our tests on over 100 crystals, our DFT code's and VASP's mean charges of an element differed by 0.01 e in the median, and by about 0.3 e at most, in perchlorates, where our DFT code's match a calculation with all the electrons."}, "notes": ["Sites are numbered by element in the order of the structure's list, and are given only where an element's atoms differ by 0.05 e or more.", "A Bader charge is not an oxidation state: in a salt it's usually smaller, and in an alloy it also counts how the atoms share the space.", "Our own script averages the atoms' charges, and gives any maximum of the density on a bond between two like atoms of a non-metal or metalloid to those atoms.", "Electrons between the atoms, as in an electride, count as an atom's unless the density has a maximum there.", "The values leave out spin–orbit coupling."], "values": {"mean_charges_e": {"Au": -0.73, "Zn": 0.52, "Ga": 0.54}, "charges_of_unlike_sites_e": {"Au1": -0.6, "Au2": -0.76, "Au3": -0.77}, "mean_basin_volumes_Å3": {"Au": 21.8, "Zn": 13.0, "Ga": 14.7}}, "structure": {"cell": {"a": 4.023, "b": 4.454, "c": 12.649, "alpha": 89.36, "beta": 97.45, "gamma": 115.11}, "sites": [["Au", "1a", 0, 0, 0], ["Au", "2i", 0.1367, 0.3562, 0.4253], ["Au", "2i", 0.4412, 0.8096, 0.1644], ["Zn", "1f", 0.5, 0, 0.5], ["Zn", "2i", 0.2278, 0.2802, 0.6487], ["Zn", "2i", 0.2832, 0.5945, 0.9209], ["Ga", "2i", 0.1517, 0.2057, 0.2278]], "relaxed_in": "r²SCAN", "starting_structure": "a calculated one from the Alexandria database"}, "ground_state": {"method": "r²SCAN", "program": "our DFT code", "energy_above_hull_meV_per_atom": 71, "magnetic_order": "none"}, "run_times": {"this_property": ["Our DFT code, r²SCAN single point with Bader charges (12 atoms, 462 k-points): 44 s on 16 vCPUs (Intel Xeon)."]}}